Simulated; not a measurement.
{"formula": "ZrSnF6", "space_group": "P2/c", "property": "point defect", "of": {"defect": "interstitial Sn"}, "method": {"name": "r²SCAN+rVV10 supercell at one k-point, searched from several starting structures in PBEsol, relaxed in VASP, given its energies by single points in our DFT code, corrected for its size, and set against HSE06's band edges", "program": "VASP 6.6.1 for the supercells' structures, with our DFT code for their energies, our DFT code for the band edges and the permittivity, and pydefect 0.10.1 for the correction", "known_error": "This sort of defect wasn't checked systematically, but donors' levels deeper than 0.1 eV were 0.4 eV from measured ones on average, and anion vacancies' 0.6 eV; formation energies were 0.5 eV off for Schottky and Frenkel pairs, nearly all in halides, and a like calculation of neutral oxygen vacancies was 0.8 eV off. All those tests but the oxygen vacancies' had VASP's energies for the supercells, and not our DFT code's. The cells weren't relaxed again in our DFT code, which would usually change the energies only slightly. A capture's relaxation and emission peak are more sensitive to that."}, "notes": ["Charges from +4 to −2 were calculated, in a supercell of 96 atoms whose images lie 10.3 Å apart. There, at one mean-value k-point, away from Γ, VASP relaxed 26 defect structures with PBEsol, and then, with r²SCAN+rVV10, the best at each charge that the defect held. A relaxation stops, often at its first step in the second functional, once it is predicted to gain under 4 meV more in the first or 8 meV in the second, and that gain is counted. One that runs out of steps may have up to 50 meV left. The size correction (after Kumagai and Oba) uses a static permittivity of 10 to 26 by axis.", "The remaining notes are on the crystal's structure and ground state.", "The gap of a halide in r²SCAN+rVV10 is typically 25 to 35% too narrow, by our tests."], "caution": "Some of these results are doubtful; see the notes after them.", "structure": {"cell": {"a": 6.614, "b": 5.128, "c": 7.319, "beta": 120.01}, "sites": [["Zr", "2e", 0, 0.02, 0.25], ["Sn", "2f", 0.5, 0.5294, 0.25], ["F", "4g", 0.1074, 0.1955, 0.0262], ["F", "4g", 0.2351, 0.3075, 0.4157], ["F", "4g", 0.3083, 0.1689, 0.8099]], "relaxed_in": "r²SCAN+rVV10", "starting_structure": "a measured one from the Crystallography Open Database"}, "values": {"host_band_gap_eV": 5.03, "stable_charges": [4, 2, 0, -1, -2], "transition_levels": [{"charges": "+4/+2", "above_valence_band_eV": 1.37, "below_conduction_band_eV": 3.66}, {"charges": "+2/0", "above_valence_band_eV": 2.97, "below_conduction_band_eV": 2.06}, {"charges": "0/-1", "above_valence_band_eV": 3.92, "below_conduction_band_eV": 1.1}, {"charges": "-1/-2", "above_valence_band_eV": 4.02, "below_conduction_band_eV": 1.01}], "formation_energy_with_fermi_level_at_valence_band_top_eV": {"+4": -5.71, "+3": -4.05, "+2": -2.96, "+1": 0.12, "0": 2.98, "-1": 6.9, "-2": 10.92}, "formation_energy_with_fermi_level_in_mid_gap_eV": 2.07, "growth_for_these_energies": {"favours_the_defect": "most", "chemical_potentials_from_elements_at_0_K_eV": {"Sn": 0.0}, "in_equilibrium_with": ["elemental Sn"]}, "opposite_growth": {"chemical_potentials_from_elements_at_0_K_eV": {"Sn": -0.69}, "in_equilibrium_with": ["solid ZrF₄ from the Materials Project", "solid Sn₃F₈ from the Materials Project"], "adds_to_formation_energy_eV": 0.68}, "unpaired_electrons": {"+4": 0, "+2": 0, "0": 0, "-1": 1, "-2": 0}, "capture_of_a_carrier": {"charge_before": 0, "captures": "hole", "zero_phonon_line_eV": 2.85, "relaxation_energy_eV": null, "mean_phonon_energy_meV": null, "huang_rhys_factor": null, "classical_barrier_to_nonradiative_capture_eV": null, "emission_peak_if_radiative_eV": null, "emission_width_at_300_K_eV": null}}, "ground_state": {"method": "r²SCAN+rVV10", "program": "our DFT code", "energy_above_hull_meV_per_atom": 0, "magnetic_order": "none"}, "notes_on_the_results": {"notes": ["Aligned by the mean electrostatic potential, HSE06's valence-band top lies 0.45 eV below r²SCAN+rVV10's, and its conduction-band bottom 0.35 eV above r²SCAN+rVV10's, whose gap is 4.23 eV with the supercell's settings. These values leave out spin–orbit coupling, which narrows the ground state's gap by 0.04 eV. Unless it is said below, a deep level stays put while those edges move, so its depth changes by that edge's shift.", "The formation energies and levels are from single points in our DFT code with r²SCAN+rVV10, at the same k-point, on the structures that VASP relaxed: the perfect cell's and the defect's at charges of +4, +3, +2, +1, 0, −1 and −2. The elements' energies are our DFT code's too, as the chemical potentials are. The structures, the spins, the orbitals that decide which states count and the relaxation that follows a capture are VASP's. So are r²SCAN's own gap and band edges above, and the energy by which the perfect crystal traps a carrier, which therefore compares only roughly with the energies here.", "The level (+4/+2) takes more than one electron at once (negative U), and there the charge +3 lies 0.28 eV higher. The level (+2/0) takes more than one electron at once (negative U), and there the charge +1 lies 0.11 eV higher.", "At a charge of +2, it has 6 F at 2.17 to 2.58 Å, and one Sn atom has moved 1.1 Å away from it. At a charge of +4, it has 7 F at 2.03 to 2.34 Å, and one Sn atom has moved 0.8 Å away from it. At a charge of 0, it has 6 F at 2.35 to 2.79 Å, and one Sn atom has moved 1.4 Å away from it. At a charge of −1, with one unpaired electron and 70% of the atoms' spin on three Sn, it has 6 F at 2.36 to 2.78 Å, and one Sn atom has moved 1.3 Å away from it. At a charge of −2, it has 8 F at 2.37 to 2.75 Å, and one Sn atom has moved 1.4 Å away from it.", "At a charge of 0 the defect can capture a hole from the valence-band top, which frees 2.85 eV. The energy that the atoms then give to phonons is too sensitive to the small forces that were left on the initial structure, so it isn't given, and nor is what follows from it. Any error in HSE06's gap passes into these energies. This capture is at the level (+1/0), 2.85 eV above the valence-band top and 2.17 eV below the conduction-band bottom. That isn't among the levels above, since the state at a charge of +1 misses being stable by 0.11 eV where it comes nearest. In that state, with one unpaired electron and 74% of the atoms' spin on two Sn, it has 4 F at 2.21 to 2.37 Å, and one Sn atom has moved 1.3 Å away from it. The hole is taken from its band's edge, though by this method it first traps itself in this crystal, by 1.16 eV, which would lower the zero-phonon line by as much.", "At a charge of +4 and −2 at least one starting structure didn't settle, or rearranged the whole cell, and is left out.", "F₂ is taken as no richer than at 1000 K and 1 bar, and all else is at 0 K. With the Fermi level less than 1.48 eV above the valence-band top its energy is below zero, so it would form until it had pushed the Fermi level back.", "The size correction reaches 2.4 eV, so the energy at a charge of +4 and +3 is less sure. By this method, the last electron at a charge of −1 and −2 is bound hardly more deeply, if at all, than one that traps itself in the perfect crystal, which gains 1.06 eV with its self-interaction avoided. So it may belong or pass to the host, and those charges may not be stable. By this method, the last hole at a charge of +4 is bound hardly more deeply, if at all, than one that traps itself in the perfect crystal, which gains 1.16 eV with its self-interaction avoided. So it may belong or pass to the host, and that charge may not be stable. The charge −1 is stable by only 0.05 eV, which is within this method's error, so it may not be stable at all. Each charge's spin was chosen at a k-point that splits degenerate levels, and in PBEsol unless another came close there, so a higher one may be the true one. Only its likeliest places were calculated, so a lower one may have been missed. Only the nearest neighbours are listed, so longer bonds may be left out. HSE06 often makes so wide a gap too narrow, by a few tenths of an eV or, in the widest, by over 2 eV, so levels may lie further from one edge or both than is given, and one just inside the true gap may be missed. The edges' error also passes into the formation energies of charged states, and of those with a shallow or localised carrier.", "The remaining notes are on the crystal's structure and ground state.", "Only estimates put some other structures of this formula higher, so one may still be lower. They rest partly on a stored DFT result in our DFT code's r²SCAN, shifted by a fit to the scale of our DFT code's r²SCAN+rVV10, and partly on a structure that a learned potential relaxed, and DFT didn't."]}, "run_times": {"this_property": ["Our DFT code, r²SCAN single point (16 atoms, 48 k-points): 8 s on 4 vCPUs (AMD EPYC).", "Our DFT code, r²SCAN single point (16 atoms, 180 k-points): 6 s on 16 vCPUs (AMD EPYC).", "Our DFT code, r²SCAN single point with band energies (16 atoms, 48 k-points, bands at 103 k-points): 12 s on 16 vCPUs (Intel Xeon).", "Our DFT code, r²SCAN single point with band energies, 2 runs (16 atoms, 48 k-points): 11 s (bands at 18 k-points) and 12 s (bands at 33 k-points) on 4 vCPUs (AMD EPYC).", "Our DFT code, HSE06 single point with band energies (16 atoms, 30 k-points, bands at 2 k-points): 53 s on 16 vCPUs (AMD EPYC).", "Our DFT code, r²SCAN single point with band energies (16 atoms, 96 k-points, bands at 4 k-points): 9 s on 4 vCPUs (AMD EPYC).", "Our DFT code, r²SCAN DFPT Γ-point phonons, permittivity and Born charges with their ground state (16 atoms, 48 k-points, further k-points of its own for the field's response): 30 s on 16 vCPUs (AMD EPYC).", "pydefect, finite-size charge corrections, 32 runs: 2 s each on 4 vCPUs, summing to 64 s.", "Our DFT code, r²SCAN+rVV10 single point, 8 runs (1 k-point): from 38 s (97 atoms, charged cell) to 3.8 min (97 atoms, spin-polarised, charged cell) on 4 vCPUs (Intel Xeon), summing to 11 min.", "Our DFT code, r²SCAN+rVV10 single point with band energies (16 atoms, 96 k-points, bands at 4 k-points): 24 s on 4 vCPUs (Intel Xeon).", "Its runs, timed or not, include those on the perfect crystal, and any on an element, but not those behind its hull of competing phases."]}}